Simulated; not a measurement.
{"formula": "CsPbBr3", "space_group": "P4/mbm", "property": "electric field gradients and quadrupole couplings", "method": {"name": "r²SCAN+rVV10", "program": "dft", "known_error": "In our tests on 74 crystals, 83 quadrupole couplings of various elements lay typically 10% from the measured ones, and within 25% four times in five, though small ones can be far off."}, "notes": ["The gradients are for atoms at rest. Vzz is the tensor's principal value of largest size. A coupling is the size of eQVzz/h, for the isotope's tabulated quadrupole moment Q (Stone, IAEA, INDC(NDS)-0833, 2021). A site's number counts its element's sites in the structure's order.", "Spin–orbit coupling is left out, which can move the gradients at and beside Pb. In our tests it moved some heavy elements' by next to nothing, and Bi's in Bi₂Se₃ by over half.", "We haven't compared a gradient at Pb with measurement, so the known error doesn't cover it.", "The remaining notes are on the crystal's structure and ground state.", "Without spin–orbit coupling, the gap in r²SCAN+rVV10 of a halide of Tl or Pb is typically about 10% too narrow.", "With spin–orbit coupling a gap in r²SCAN+rVV10 is usually too narrow, so it needn't be nearer the real one than the gap without."], "caution": "The crystal's structure or ground state is in some doubt; see the notes after the results.", "values": {"sites": {"Cs": {"Vzz_1e21_V_per_m2": 6.04, "asymmetry": 0.59, "isotope": "133Cs", "quadrupole_coupling_size_MHz": 0.501, "highest_NQR_line_MHz": 0.103}, "Pb": {"Vzz_1e21_V_per_m2": 3.43, "asymmetry": 0.0}, "Br1": {"Vzz_1e21_V_per_m2": 19.0, "asymmetry": 0.0, "Vzz_axis": "along c (towards a neighbouring Pb)", "isotope": "79Br", "quadrupole_coupling_size_MHz": 142, "highest_NQR_line_MHz": 71.0}, "Br2": {"Vzz_1e21_V_per_m2": 18.2, "asymmetry": 0.03, "Vzz_axis": "at right angles to c", "isotope": "79Br", "quadrupole_coupling_size_MHz": 135, "highest_NQR_line_MHz": 67.8}}}, "structure": {"cell": {"a": 8.115, "c": 5.999}, "sites": [["Cs", "2c", 0, 0.5, 0.5], ["Pb", "2a", 0, 0, 0], ["Br", "2b", 0, 0, 0.5], ["Br", "4g", 0.1837, 0.6837, 0]], "relaxed_in": "r²SCAN+rVV10", "starting_structure": "a calculated one from the Materials Cloud three-dimensional crystals database, as copied in the data set Massive Atomic Diversity"}, "ground_state": {"method": "r²SCAN+rVV10", "program": "dft", "energy_above_hull_meV_per_atom": 19, "magnetic_order": "none"}, "notes_on_the_results": {"notes": ["By Löwdin's projections, Br1's p orbital along the axis of Vzz holds 1.67 electrons, and the two across it 1.89 each on average; Br2's p orbital along the axis of Vzz holds 1.67 electrons, and the two across it 1.87 each on average. These counts move charge from anions to cations, so they compare only between sites with like neighbours, and to about 0.03 electron. In our tests such counts followed large changes of a gradient, but not always those of about 10%.", "The remaining notes are on the crystal's structure and ground state.", "The crystal lies 19 meV per atom above another structure of this formula, one from the Materials Project in space group Pnma."]}, "run_times": {"this_property": ["r²SCAN+rVV10 single point with electric field gradients (10 atoms, 175 k-points): 17 s on 4 vCPUs (AMD EPYC).", "r²SCAN+rVV10 single point (10 atoms, 175 k-points): 23 s on 4 vCPUs (AMD EPYC).", "Together these used 2.7 vCPU-minutes."]}}